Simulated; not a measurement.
{"material": "amorphous SiO₂/largely crystalline HfO₂ with an oxide layer of 75% Zr and 25% Sr", "family": "dipole layers between amorphous silica and largely crystalline hafnia", "design": {"dopant": "Sr", "codopant": "Zr", "share": 75}, "added_cations_1e14_per_cm2": {"Sr": 1.81, "Zr": 5.44}, "method": "Learned potentials made this structure. NEP89 quenched the two films, and PET-MAD relaxed them, and then, with every mass set to 25 u, melted the middle of the stack at 5000 K, held it at 3200 K for 4.5 ps, cooled it to 1400 K in 9 ps and then to 100 K, and relaxed it. r²SCAN at 500 eV (PAW, Γ point, dipole correction) then relaxed it for up to 12 steps, towards 0.12 eV/Å. Atoms tagged 0 stayed where the potentials put them, and those tagged 2 moved as one body. The undoped stacks' and crystalline oxides' values were calculated beforehand in the DFT code, with the same PAW files. A threshold shift is the vacuum step of a blank, which is the same stack with a layer of HfO₂, less this stack's.", "check_against_measurements": "This method missed its check: for six elements, differences between mean shifts were 0.32 V off, where 0.25 was allowed and predicting no change gives 0.44. That supports a large change's direction, and not its size. The other quantities are unchecked. Measured with Sr alone, in other stacks: the most negative of five caps of unknown dose (Kirsch et al., Applied Physics Letters, 2008), whose shifts were 0.25 to 0.6 V in size (Sivasubramani et al., VLSI Symposium 2007). No measured shift was compared for Zr.", "limits": "There is no silicon channel, gate metal or fixed charge, and the layer was put at the interface by hand. The potentials have no explicit long-range electrostatics. PET-MAD's energies favour large dipoles more than r²SCAN's do, so it probably exaggerates differences between layers. The slab's free faces can set its gap. The melt's height is fixed by an assumed volume for each oxide, which the added thickness mostly repeats.", "note": "This is one small glass. Its step scatters from glass to glass by 0.6 to 1.2 V, depending on the layer, so only the mean of many is a prediction. A state's shares are as the DFT code divides it among the atoms, and another division would give other shares.", "zero_of_the_shifts": "The blank only adds HfO₂ to HfO₂, which should shift nothing, yet its vacuum step lies 0.26 ± 0.05 V from that of the stack with no layer, for an unknown cause. So the zero of these shifts is unsure by about that much, and those from the blank were mostly more negative than the measured ones.", "threshold_shift_of_all_cells_V": {"mean": -0.429, "standard_error": 0.064, "cells": 127, "mean_from_the_stack_with_no_layer": -0.161}, "r2SCAN": {"vacuum_step_hafnia_less_silica_eV": 0.246, "slab_gap_eV": 3.911, "highest_filled_state_shares": {"Si": 0.0, "O": 0.95, "Hf": 0.03, "Zr": 0.01, "Sr": 0.0}, "lowest_empty_state_shares": {"Si": 0.29, "O": 0.67, "Hf": 0.01, "Zr": 0.02, "Sr": 0.01}, "threshold_shift_V": -2.112, "largest_force_left_eV_per_angstrom": 0.21, "dopants": {"Sr": {"effective_coordination_number": 5.44, "oxygen_bond_angstrom": 2.482, "share_of_its_oxygens_on_Si": 0.42, "share_of_its_oxygens_on_Hf": 0.58}, "Zr": {"effective_coordination_number": 5.59, "oxygen_bond_angstrom": 2.105, "share_of_its_oxygens_on_Si": 0.59, "share_of_its_oxygens_on_Hf": 0.48}}, "Si_O_Si_bridges": 38, "oxygens_on_one_Si": 19, "O_O_bonds": 0}, "structure_from_the_learned_potentials": {"cell_angstrom": [10.5, 10.5, 29.0], "elements": "Si O O O O Si O Si O O O O O O O O Si O O O O Si Si O Si Si Si Si O O O O O O O O O Si O O O Si Si O O O Si O Si Si Si Si O O Si O O O O O O O Si Si O O Si Si O Si O O O O O O O Hf O O O O O O Hf Hf Hf Hf Hf Hf Hf O O Hf Hf Hf Hf Hf Hf Hf Hf Hf Hf O O O O O Hf O O O Hf O O Hf O O O O O O O O O O O O O Hf O O Hf O O O O O Hf O O O O O O Zr Zr O Sr Sr O O O Zr O O O O O O Zr O Zr Zr O O", "tags": "0000011001100101111111111000100010000001101111100111010010010100111111102211121211121211122221211111122122122111212211122212221222112222111221121111111111111111111111", "positions_angstrom": [[9.438, 1.567, 7.269], [3.667, 6.087, 7.428], [10.252, 8.343, 5.648], [7.912, 2.169, 7.421], [0.241, 3.894, 8.55], [2.613, 10.238, 11.243], [4.145, 4.652, 15.526], [0.986, 3.529, 7.176], [6.335, 0.138, 7.183], [7.065, 5.126, 11.017], [6.334, 1.047, 11.762], [3.45, 8.221, 8.951], [4.907, 9.695, 5.291], [10.285, 1.157, 11.494], [9.073, 8.654, 8.147], [0.264, 3.505, 17.97], [0.939, 3.647, 16.503], [8.179, 2.602, 10.496], [1.167, 5.833, 10.183], [3.093, 1.236, 11.674], [8.293, 0.298, 17.53], [6.426, 6.578, 10.608], [2.948, 5.686, 15.571], [7.69, 8.244, 14.089], [10.38, 5.09, 9.574], [6.342, 1.71, 7.538], [2.511, 9.424, 8.361], [1.383, 8.343, 5.852], [1.526, 9.746, 12.364], [2.467, 2.821, 7.299], [5.47, 8.047, 7.232], [5.261, 2.635, 6.722], [3.821, 8.092, 13.75], [9.355, 0.16, 6.488], [1.267, 4.969, 6.502], [10.402, 2.577, 6.413], [9.43, 6.233, 8.888], [3.481, 10.419, 5.703], [10.253, 1.352, 8.663], [2.035, 10.206, 9.696], [5.522, 6.46, 9.271], [2.72, 5.62, 6.182], [3.496, 1.302, 13.259], [9.636, 4.532, 10.894], [6.014, 1.766, 9.148], [5.437, 7.192, 11.745], [1.048, 7.083, 11.232], [7.583, 8.795, 5.903], [6.082, 9.27, 6.368], [6.97, 1.366, 10.377], [4.015, 7.951, 12.151], [9.162, 7.698, 9.412], [2.229, 6.995, 5.418], [8.197, 0.298, 9.998], [9.071, 9.065, 6.559], [2.196, 9.582, 5.133], [0.25, 7.087, 12.613], [1.453, 8.596, 7.458], [3.56, 4.339, 5.515], [7.751, 7.601, 10.321], [3.37, 10.364, 7.343], [10.437, 8.113, 10.357], [4.518, 7.212, 8.24], [3.714, 2.834, 6.202], [4.518, 2.485, 13.662], [8.179, 3.666, 13.019], [7.436, 7.312, 15.335], [8.22, 4.06, 11.495], [2.626, 7.282, 11.56], [9.499, 1.319, 10.15], [4.497, 0.073, 13.736], [3.457, 1.497, 5.272], [0.297, 9.884, 21.841], [3.802, 2.11, 22.049], [2.269, 6.001, 14.174], [7.204, 2.056, 19.188], [0.394, 0.938, 18.215], [7.3, 0.637, 23.43], [5.329, 3.828, 20.225], [7.296, 9.883, 21.842], [2.202, 2.601, 16.477], [5.28, 2.993, 17.566], [2.222, 5.949, 19.273], [5.548, 7.044, 23.86], [6.62, 3.975, 18.614], [3.8, 0.636, 23.428], [9.213, 2.086, 18.479], [7.322, 0.028, 19.558], [1.341, 7.048, 17.555], [2.048, 8.475, 22.325], [9.049, 3.228, 22.345], [9.047, 4.602, 23.814], [2.05, 1.787, 23.865], [8.818, 7.563, 18.489], [5.549, 8.474, 22.325], [0.37, 9.941, 19.632], [8.598, 10.033, 15.671], [1.809, 0.559, 16.66], [5.726, 7.267, 17.948], [3.997, 5.606, 20.029], [3.843, 9.357, 19.503], [7.298, 5.894, 23.439], [3.798, 5.894, 23.439], [5.307, 0.147, 19.842], [9.048, 7.043, 23.86], [5.547, 9.848, 23.792], [4.951, 5.43, 18.301], [2.046, 4.602, 23.814], [5.55, 3.226, 22.346], [2.549, 0.062, 18.586], [8.151, 3.474, 17.207], [2.088, 1.375, 14.075], [0.298, 5.893, 23.438], [0.49, 7.227, 15.812], [3.797, 4.634, 21.86], [0.3, 0.637, 23.428], [3.92, 0.771, 16.257], [4.492, 8.916, 17.629], [7.028, 8.638, 18.778], [0.298, 4.635, 21.858], [5.548, 4.602, 23.813], [7.299, 4.636, 21.859], [2.016, 8.688, 20.241], [0.299, 2.112, 22.049], [9.052, 9.847, 23.793], [2.047, 7.043, 23.858], [0.214, 8.672, 18.045], [3.799, 7.358, 22.043], [0.298, 7.357, 22.041], [9.049, 8.473, 22.325], [4.822, 7.497, 19.871], [9.334, 3.465, 20.086], [2.051, 3.226, 22.345], [9.05, 1.786, 23.867], [7.298, 7.357, 22.042], [7.301, 2.112, 22.051], [2.086, 3.452, 20.251], [10.264, 6.124, 18.572], [0.504, 4.567, 19.732], [5.552, 1.787, 23.867], [2.05, 9.849, 23.793], [3.186, 7.014, 16.498], [9.252, 8.573, 20.172], [3.794, 9.882, 21.84], [10.306, 3.58, 15.356], [6.413, 1.116, 13.839], [4.428, 9.304, 15.51], [3.99, 9.362, 11.344], [8.825, 8.878, 12.265], [3.835, 2.088, 19.281], [7.415, 6.053, 18.404], [5.902, 7.508, 15.901], [8.476, 0.682, 13.852], [1.427, 7.871, 14.225], [10.45, 0.727, 15.665], [7.796, 5.745, 15.226], [1.731, 5.067, 16.581], [9.21, 0.662, 20.039], [8.396, 8.07, 16.491], [6.58, 2.662, 15.122], [0.268, 0.607, 13.598], [6.488, 10.265, 15.357], [8.283, 3.862, 15.195], [4.494, 2.739, 15.811], [2.295, 9.396, 15.554], [10.24, 9.284, 14.167]]}, "structure_after_r2SCAN": {"cell_angstrom": [10.5, 10.5, 29.0], "elements": "Si O O O O Si O Si O O O O O O O O Si O O O O Si Si O Si Si Si Si O O O O O O O O O Si O O O Si Si O O O Si O Si Si Si Si O O Si O O O O O O O Si Si O O Si Si O Si O O O O O O O Hf O O O O O O Hf Hf Hf Hf Hf Hf Hf O O Hf Hf Hf Hf Hf Hf Hf Hf Hf Hf O O O O O Hf O O O Hf O O Hf O O O O O O O O O O O O O Hf O O Hf O O O O O Hf O O O O O O Zr Zr O Sr Sr O O O Zr O O O O O O Zr O Zr Zr O O", "tags": "0000011001100101111111111000100010000001101111100111010010010100111111102211121211121211122221211111122122122111212211122212221222112222111221121111111111111111111111", "positions_angstrom": [[9.438, 1.567, 7.269], [3.667, 6.087, 7.428], [10.252, 8.343, 5.648], [7.912, 2.169, 7.421], [0.241, 3.894, 8.55], [2.697, 10.41, 11.187], [4.279, 5.026, 15.314], [0.986, 3.529, 7.176], [6.335, 0.138, 7.183], [7.073, 5.19, 10.948], [6.389, 1.191, 11.769], [3.45, 8.221, 8.951], [4.907, 9.695, 5.291], [10.309, 1.309, 11.444], [9.073, 8.654, 8.147], [0.446, 4.06, 17.9], [1.074, 4.11, 16.402], [8.182, 2.696, 10.427], [1.191, 5.888, 10.171], [3.199, 1.412, 11.574], [8.492, 0.724, 17.502], [6.434, 6.648, 10.584], [3.058, 6.032, 15.343], [7.541, 8.262, 13.698], [10.414, 5.118, 9.571], [6.342, 1.71, 7.538], [2.511, 9.424, 8.361], [1.383, 8.343, 5.852], [1.623, 9.956, 12.334], [2.467, 2.821, 7.299], [5.47, 8.047, 7.232], [5.261, 2.635, 6.722], [3.827, 8.338, 13.622], [9.355, 0.16, 6.488], [1.267, 4.969, 6.502], [10.402, 2.577, 6.413], [9.43, 6.233, 8.888], [3.481, 10.419, 5.703], [10.253, 1.352, 8.663], [2.065, 10.278, 9.658], [5.542, 6.47, 9.242], [2.72, 5.62, 6.182], [3.606, 1.538, 13.168], [9.676, 4.577, 10.896], [5.999, 1.789, 9.135], [5.412, 7.276, 11.668], [1.072, 7.186, 11.172], [7.583, 8.795, 5.903], [6.082, 9.27, 6.368], [6.975, 1.449, 10.363], [4.039, 8.112, 12.044], [9.166, 7.702, 9.406], [2.229, 6.995, 5.418], [8.2, 0.378, 10.0], [9.071, 9.065, 6.559], [2.196, 9.582, 5.133], [0.268, 7.297, 12.543], [1.453, 8.596, 7.458], [3.56, 4.339, 5.515], [7.757, 7.658, 10.293], [3.37, 10.364, 7.343], [10.47, 8.17, 10.265], [4.518, 7.212, 8.24], [3.714, 2.834, 6.202], [4.636, 2.72, 13.567], [8.168, 3.797, 12.97], [7.447, 7.637, 15.129], [8.23, 4.15, 11.444], [2.636, 7.469, 11.451], [9.489, 1.418, 10.126], [4.584, 0.292, 13.634], [3.457, 1.497, 5.272], [0.478, 10.709, 21.719], [3.982, 2.935, 21.927], [2.28, 6.246, 13.972], [7.333, 2.517, 19.095], [0.555, 1.512, 18.084], [7.481, 1.462, 23.308], [5.487, 4.352, 20.102], [7.477, 10.708, 21.72], [2.302, 3.031, 16.303], [5.32, 3.33, 17.51], [2.26, 6.628, 18.962], [5.729, 7.869, 23.738], [6.702, 4.424, 18.444], [3.98, 1.461, 23.306], [9.383, 2.667, 18.466], [7.543, 0.486, 19.452], [1.454, 7.632, 17.284], [2.229, 9.3, 22.203], [9.23, 4.053, 22.223], [9.228, 5.427, 23.692], [2.231, 2.612, 23.743], [8.897, 8.124, 18.285], [5.73, 9.299, 22.203], [0.498, 10.525, 19.469], [8.747, 10.474, 15.656], [1.95, 0.988, 16.53], [5.834, 7.66, 17.845], [3.957, 5.895, 19.706], [3.956, 9.743, 19.327], [7.479, 6.719, 23.318], [3.979, 6.72, 23.317], [5.513, 0.415, 19.717], [9.229, 7.868, 23.738], [5.728, 10.674, 23.67], [5.05, 5.791, 18.033], [2.227, 5.427, 23.692], [5.731, 4.051, 22.224], [2.736, 0.577, 18.436], [8.264, 3.914, 17.128], [2.187, 1.653, 13.956], [0.479, 6.718, 23.316], [0.485, 7.539, 15.62], [3.978, 5.459, 21.738], [0.48, 1.462, 23.306], [4.018, 1.119, 16.047], [4.503, 9.268, 17.464], [7.103, 9.096, 18.597], [0.478, 5.46, 21.737], [5.729, 5.427, 23.692], [7.48, 5.461, 21.737], [2.113, 9.332, 20.132], [0.48, 2.937, 21.928], [9.232, 10.672, 23.671], [2.228, 7.868, 23.736], [0.314, 9.236, 17.836], [3.98, 8.183, 21.921], [0.478, 8.182, 21.92], [9.23, 9.298, 22.203], [4.757, 7.806, 19.612], [9.479, 4.152, 19.974], [2.231, 4.051, 22.223], [9.23, 2.611, 23.745], [7.479, 8.182, 21.92], [7.482, 2.937, 21.929], [2.413, 4.314, 20.055], [10.337, 6.712, 18.379], [0.628, 5.267, 19.558], [5.732, 2.612, 23.745], [2.231, 10.674, 23.672], [3.253, 7.472, 16.104], [9.294, 9.285, 19.963], [3.975, 10.708, 21.718], [10.397, 3.993, 15.304], [6.51, 1.402, 13.832], [4.437, 9.544, 15.378], [4.065, 9.515, 11.222], [8.887, 9.106, 12.178], [4.07, 2.448, 19.397], [7.536, 6.536, 18.281], [5.952, 7.876, 15.787], [8.592, 1.065, 13.832], [1.488, 8.152, 14.077], [10.58, 1.096, 15.555], [7.813, 6.053, 15.196], [1.905, 5.505, 16.454], [9.407, 1.302, 19.968], [8.447, 8.47, 16.221], [6.665, 2.965, 15.116], [0.348, 0.886, 13.52], [6.659, 10.538, 15.282], [8.363, 4.199, 15.121], [4.566, 3.108, 15.727], [2.303, 9.718, 15.505], [10.251, 9.582, 14.077]]}, "run_times": ["melt and quench of 2 cells with the learned potential PET-MAD, 64 runs (166 atoms): 2,000 to 5,212 s each on 4 vCPUs (AMD EPYC, Intel Xeon).", "r²SCAN relaxation, 128 runs (166 atoms): 101 to 847 s each on 16 vCPUs (AMD EPYC, Intel Xeon).", "HSE06 single point, 4 runs (166 atoms): 490 to 643 s each on 16 vCPUs (AMD EPYC)."]}